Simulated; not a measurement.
{"formula": "Ti3ZnC", "space_group": "Pm-3m", "property": "optical response and colour of a metal", "method": {"name": "r²SCAN", "program": "dft", "known_error": "In our tests on 21 metals, its reflectance near 633 nm missed the measured one by 4 percentage points in the median, but by 19 to 28 in copper, TiN and AuAl₂, and in an earlier test by 38 in VN."}, "notes": ["The spectrum is that of independent particles, without local fields or spin–orbit coupling. The free electrons' damping isn't calculated, but taken as 0.1 eV. The transitions between bands are smeared by 0.1 eV, and their lifetimes, which would smooth peaks and dips, are left out.", "A reflectance is a flat surface's at normal incidence, and the colour is that of its mirror reflection in daylight. They and ε are means over polarisations. The film is free-standing and has that mean ε, and the sunlight is AM1.5G. The sphere is far smaller than the wavelength, and a value for a range is a mean over photon energy. The dip is the lowest clear local minimum from 390 to 750 nm, and its place is only rough.", "The lowest plasmon is taken as the first energy at which ε₁ rises through zero with an ε₂ under 2, or under 5 if that zero is sharp. The strongest peak of energy loss can lie far higher. Over 8 eV ε₁ often grazes zero, so the plasmon can be many eV wide, and another zero could have counted. Its energy hasn't been tested against measurement."], "values": {"unscreened_plasma_energy_of_free_electrons_eV": 3.45, "lowest_plasmon_eV": 16.21, "interband_onset_eV": null, "reflectance_percent": {"450 nm": 51, "550 nm": 57, "633 nm": 54, "650 nm": 55}, "permittivity_at_633_nm": {"ε1": 7.9, "ε2": 26}, "dip_in_reflectance": {"wavelength_nm": 400, "reflectance_percent": 47}, "interband_ε2": {"0.5 eV": 0.86, "0.75 eV": 4.9, "1 eV": 12, "1.25 eV": 23, "1.5 eV": 19, "2 eV": 24, "3 eV": 13, "5 eV": 9.8}, "colour_CIELAB": {"L*": 79, "a*": -7, "b*": 4, "C*": 8}, "sunlight_absorbed_by_an_opaque_piece_percent": 49, "daylight_through_a_10_nm_film_percent": 17, "absorption_of_a_small_sphere_in_water_um2_per_um3": {"400 to 700 nm": 13, "700 to 1350 nm": 3.5}, "mean_interband_ε2_from_800_to_2500_nm": 13}, "structure": {"cell": {"a": 4.149}, "sites": [["Ti", "3c", 0, 0.5, 0.5], ["Zn", "1a", 0, 0, 0], ["C", "1b", 0.5, 0.5, 0.5]], "relaxed_in": "r²SCAN", "starting_structure": "a calculated one from the Alexandria database"}, "ground_state": {"method": "r²SCAN", "program": "dft", "energy_above_hull_meV_per_atom": 7, "magnetic_order": "none"}, "notes_on_the_results": {"notes": ["The mean ε₁ first rises through zero at 0.63 eV, but with an ε₂ of 6.9 that is too damped to count as a plasmon. The lowest zero that is sharp, or has little loss, is the plasmon at 16.21 eV.", "Up to 8 eV, the mean ε₂ of the transitions between bands has local peaks of 23 at 1.3 eV, 30 at 2.3 eV and 17 at 5.7 eV. It is already over 1 at 0.3 eV, the lowest energy that is looked at, so no onset is given. A clear window, in which it stays under 1 just above the plasmon, is looked for only where the plasmon lies under 5 eV.", "Between 0.5 and 5 eV, a small sphere of it in water absorbs with its most prominent peak at 3.56 eV, where its cross-section for each volume is 48 μm² per μm³ and ε is −1.9 + 7.5i. The sphere's plasmon needs ε₁ near −3.5 and a small ε₂.", "The remaining notes are on the crystal's structure and ground state.", "The crystal lies 7 meV per atom above another structure of this formula, one built by analogy with a form of Ti₃NiC, in space group Cmcm."]}, "run_times": {"this_property": ["r²SCAN single point with independent-particle optics (5 atoms, 864 k-points, 38 empty bands, k·p interpolation between the k-points): 67 s on 4 vCPUs (AMD EPYC)."]}}